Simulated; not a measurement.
{"material": "monolayer WSi₂N₄ on Rh(111)", "family": "contacts to monolayer semiconductors", "design": {"channel": "WSi2N4", "contact": "Rh", "face": null}, "system": "monolayer WSi₂N₄ on Rh(111)", "channel": "WSi₂N₄", "contact": "Rh", "contact_structure": "fcc", "contact_face": "(111)", "method": "One unstrained sheet on a slab of the contact, relaxed in r²SCAN+rVV10 by our DFT code, with 0.1 eV of Gaussian smearing, from a structure that the learned potential PET-MAD had chosen and relaxed. The free sheet's HSE06 band edges, with spin–orbit shifts from r²SCAN in VASP, are placed by the electrostatic potential at the sheet's innermost atoms. The values are the cells' weighted mean.", "check_against_measurements": {"summary": "Against published spectra of 18 monolayers on clean conductors (such as those of Bruix et al.), hole barriers were 0.20 eV off (root mean square, and 0.64 at worst), and the change from one channel to another 0.13 eV off, while three monolayer transistors' electron barriers (Xing et al. and Liu et al.) were 0.16 to 0.63 eV under the calculated ones. The change from one contact to another is much less sure: in those spectra it was 0.23 eV off, no better than predicting no change (0.20), and in devices, mostly of thicker flakes that were calculated as one sheet, it was 0.34 eV off against 0.42, a gain that rests on one laboratory's series, with only 5 of 14 large calculated changes measured at half their size or more. One more measured contact gave no result, as its relaxation didn't settle. A later comparison, with one spectrum each of MoSSe, WSSe, PtTe₂, phosphorene, arsenene and PbI₂ (such as that of Sakano et al.), was worse: their hole barriers were 0.38 eV off (0.73 for phosphorene), and a change of channel 0.41 eV, against 0.73 for predicting none. Beyond those, only the dichalcogenides of Mo and W, PtSe₂, InSe and GaSe were compared. The other properties, the metallic compounds and most of the other contacts weren't.", "properties": {"electron barrier": {"bar": "missed, with an error of 0.23 eV in a change of contact in spectra, against 0.20 for predicting no change, though it met the bar in devices and, over all the spectra, for a change of channel", "least_change_taken_as_resolved": "0.45 eV"}, "hole barrier": {"bar": "missed, with an error of 0.23 eV in a change of contact in spectra, against 0.20 for predicting no change, though it met the bar in devices and, over all the spectra, for a change of channel", "least_change_taken_as_resolved": "0.45 eV"}}, "failed": {"a barrier's change between two contacts, against spectra": "an error in a change of 0.23 eV, against a bar of 0.40 and 0.20 for predicting no change, though it beat that against devices"}}, "limits": "This is an ideal, clean and static contact to an undoped sheet, unlike a metal that is evaporated straight onto one. The free sheet's edges are moved rigidly, which leaves out the contact's screening of the gap and the mixing of their states. Barriers read from transistors can be far lower. Only pure Fe, Co and Ni have spin, and no charge density wave is looked for, though a contact's free top layer can relax into one. The sheet can shift one thin slab's work function by up to about 0.3 eV.", "definitions": "The electron barrier is the sheet's conduction edge less the Fermi level, and the hole barrier the Fermi level less its valence edge. The spacing is between the two facing planes of atoms. The work of separation parts the two without letting either relax.", "free_sheet": {"structure": "MoSi₂N₄ type (α₁)", "lattice_A": [2.892, 2.892], "ionisation_energy_eV": 5.548, "electron_affinity_eV": 2.854}, "values": {"electron_barrier_eV": 1.375, "hole_barrier_eV": 1.32, "work_function_of_slab_underside_eV": 5.274, "vacuum_level_change_on_adding_sheet_eV": -1.04, "rigid_work_of_separation_J_per_m2": 0.541, "spacing_between_outer_planes_A": 3.067}, "cells": [{"contact_thickness": "4 planes", "contact_strains": [-0.0091, -0.0091], "area_A2": 115.88, "weight": 0.5, "values": {"electron_barrier_eV": 1.357, "hole_barrier_eV": 1.337, "work_function_of_slab_underside_eV": 5.243, "vacuum_level_change_on_adding_sheet_eV": -1.025, "rigid_work_of_separation_J_per_m2": 0.538, "spacing_between_outer_planes_A": 3.072}, "largest_force_eV_per_A": 0.019, "structure_from_learned_potential": {"cell_A": [[11.567, 0.0, 0.0], [-5.784, 10.018, 0.0], [0.0, 0.0, 30.085]], "symbols": ["W", "N", "Si", "N", "N", "Si", "N", "W", "N", "Si", "N", "N", "Si", "N", "W", "N", "Si", "N", "N", "Si", "N", "W", "N", "Si", "N", "N", "Si", "N", "W", "N", "Si", "N", "N", "Si", "N", "W", "N", "Si", "N", "N", "Si", "N", "W", "N", "Si", "N", "N", "Si", "N", "W", "N", "Si", "N", "N", "Si", "N", "W", "N", "Si", "N", "N", "Si", "N", "W", "N", "Si", "N", "N", "Si", "N", "W", "N", "Si", "N", "N", "Si", "N", "W", "N", "Si", "N", "N", "Si", "N", "W", "N", "Si", "N", "N", "Si", "N", "W", "N", "Si", "N", "N", "Si", "N", "W", "N", "Si", "N", "N", "Si", "N", "W", "N", "Si", "N", "N", "Si", "N", "Rh", "Rh", "Rh", "Rh", "Rh", "Rh", "Rh", "Rh", "Rh", "Rh", "Rh", "Rh", "Rh", "Rh", "Rh", "Rh", "Rh", "Rh", "Rh", "Rh", "Rh", "Rh", "Rh", "Rh", "Rh", "Rh", "Rh", "Rh", "Rh", "Rh", "Rh", "Rh", "Rh", "Rh", "Rh", "Rh", "Rh", "Rh", "Rh", "Rh", "Rh", "Rh", "Rh", "Rh", "Rh", "Rh", "Rh", "Rh", "Rh", "Rh", "Rh", "Rh", "Rh", "Rh", "Rh", "Rh", "Rh", "Rh", "Rh", "Rh", "Rh", "Rh", "Rh", "Rh", "Rh", "Rh", "Rh", "Rh", "Rh", "Rh", "Rh", "Rh", "Rh", "Rh", "Rh", "Rh"], "positions_A": [[3.886, 6.464, 19.584], [3.884, 8.135, 20.849], [3.882, 8.132, 22.577], [5.328, 7.298, 23.084], [3.888, 8.128, 18.308], [3.885, 8.131, 16.595], [5.342, 7.303, 16.077], [2.437, 8.967, 19.58], [2.435, 10.638, 20.847], [2.436, 10.636, 22.575], [3.882, 9.802, 23.082], [2.428, 10.631, 18.307], [2.444, 10.637, 16.595], [3.883, 9.799, 16.108], [0.991, 11.475, 19.579], [0.99, 13.144, 20.847], [0.99, 13.141, 22.575], [2.436, 12.306, 23.08], [0.99, 13.154, 18.306], [0.989, 13.137, 16.595], [2.438, 12.307, 16.121], [-0.456, 13.979, 19.58], [-0.455, 15.646, 20.849], [-0.456, 15.645, 22.577], [0.991, 14.811, 23.083], [-0.448, 15.648, 18.301], [-0.458, 15.65, 16.586], [0.98, 14.806, 16.037], [6.775, 6.464, 19.582], [6.773, 8.135, 20.849], [6.773, 8.132, 22.577], [8.22, 7.297, 23.083], [6.776, 8.133, 18.31], [6.783, 8.133, 16.598], [8.227, 7.293, 16.101], [5.329, 8.972, 19.579], [5.327, 10.639, 20.848], [5.327, 10.637, 22.576], [6.774, 9.803, 23.083], [5.328, 10.652, 18.3], [5.326, 10.638, 16.584], [6.769, 9.8, 16.102], [3.882, 11.473, 19.579], [3.883, 13.143, 20.847], [3.882, 13.141, 22.575], [5.328, 12.306, 23.083], [3.894, 13.139, 18.307], [3.882, 13.147, 16.595], [5.332, 12.319, 16.037], [2.438, 13.977, 19.579], [2.436, 15.646, 20.847], [2.436, 15.645, 22.576], [3.882, 14.811, 23.083], [2.425, 15.64, 18.3], [2.439, 15.642, 16.585], [3.887, 14.812, 16.108], [9.664, 6.464, 19.579], [9.666, 8.132, 20.849], [9.666, 8.132, 22.577], [11.112, 7.298, 23.084], [9.667, 8.136, 18.31], [9.664, 8.139, 16.597], [11.103, 7.306, 16.078], [8.221, 8.969, 19.584], [8.222, 10.639, 20.849], [8.22, 10.637, 22.577], [9.667, 9.802, 23.083], [8.22, 10.637, 18.31], [8.218, 10.631, 16.598], [9.67, 9.81, 16.1], [6.774, 11.474, 19.582], [6.773, 13.143, 20.85], [6.773, 13.141, 22.578], [8.22, 12.307, 23.084], [6.772, 13.136, 18.302], [6.782, 13.143, 16.587], [8.22, 12.294, 16.079], [5.331, 13.978, 19.58], [5.327, 15.648, 20.849], [5.327, 15.645, 22.577], [6.774, 14.811, 23.085], [5.332, 15.654, 18.308], [5.332, 15.648, 16.595], [6.784, 14.811, 16.106], [12.558, 6.467, 19.584], [12.558, 8.135, 20.85], [12.558, 8.132, 22.578], [14.004, 7.298, 23.085], [12.554, 8.14, 18.301], [12.558, 8.127, 16.587], [14.002, 7.291, 16.108], [11.113, 8.969, 19.582], [11.113, 10.639, 20.848], [11.112, 10.636, 22.576], [12.558, 9.802, 23.083], [11.125, 10.632, 18.301], [11.116, 10.639, 16.585], [12.569, 9.794, 16.037], [9.669, 11.472, 19.579], [9.666, 13.141, 20.849], [9.666, 13.14, 22.577], [11.112, 12.306, 23.082], [9.66, 13.142, 18.308], [9.665, 13.142, 16.595], [11.111, 12.309, 16.108], [8.219, 13.976, 19.584], [8.22, 15.647, 20.852], [8.22, 15.645, 22.579], [9.666, 14.81, 23.084], [8.221, 15.647, 18.32], [8.222, 15.646, 16.611], [9.664, 14.819, 16.106], [-3.349, 8.965, 13.474], [-3.058, 6.359, 13.51], [-0.896, 7.88, 13.557], [1.195, 9.531, 13.686], [-0.611, 5.265, 13.469], [1.557, 6.876, 13.513], [3.645, 8.445, 13.467], [-0.324, 2.603, 13.685], [1.794, 4.244, 13.514], [3.953, 5.762, 13.514], [6.049, 7.386, 13.561], [0.033, 0.001, 13.511], [2.149, 1.618, 13.556], [4.272, 3.168, 13.468], [6.435, 4.752, 13.687], [4.546, 0.502, 13.512], [6.703, 2.128, 13.478], [8.837, 3.681, 13.476], [9.116, 1.054, 13.478], [1.522, 0.176, 11.34], [-3.957, 7.557, 11.34], [-1.826, 9.139, 11.34], [6.088, 0.703, 11.34], [-1.522, 6.503, 11.34], [0.609, 8.084, 11.34], [2.74, 9.666, 11.34], [-1.218, 3.866, 11.34], [0.913, 5.448, 11.34], [3.044, 7.03, 11.34], [5.175, 8.612, 11.34], [10.654, 1.23, 11.34], [1.218, 2.812, 11.34], [3.348, 4.394, 11.34], [5.479, 5.976, 11.34], [3.653, 1.758, 11.34], [5.784, 3.339, 11.34], [7.914, 4.921, 11.34], [8.219, 2.285, 11.34], [0.609, 1.406, 9.171], [-4.87, 8.787, 9.171], [3.044, 0.352, 9.171], [5.175, 1.933, 9.171], [-2.435, 7.733, 9.171], [-0.304, 9.315, 9.171], [7.61, 0.879, 9.171], [-2.131, 5.097, 9.171], [0.0, 6.678, 9.171], [2.131, 8.26, 9.171], [4.262, 9.842, 9.171], [9.741, 2.46, 9.171], [0.304, 4.042, 9.171], [2.435, 5.624, 9.171], [4.566, 7.206, 9.171], [2.74, 2.988, 9.171], [4.87, 4.57, 9.171], [7.001, 6.151, 9.171], [7.306, 3.515, 9.171], [-0.304, 2.636, 7.0], [0.0, 0.0, 7.0], [2.131, 1.582, 7.0], [4.262, 3.164, 7.0], [-3.348, 8.963, 7.0], [4.566, 0.527, 7.0], [6.697, 2.109, 7.0], [-3.044, 6.327, 7.0], [-0.913, 7.909, 7.0], [1.218, 9.49, 7.0], [9.132, 1.054, 7.0], [8.828, 3.691, 7.0], [-0.609, 5.272, 7.0], [1.522, 6.854, 7.0], [3.653, 8.436, 7.0], [1.826, 4.218, 7.0], [3.957, 5.8, 7.0], [6.088, 7.381, 7.0], [6.392, 4.745, 7.0]]}, "structure_after_dft": {"cell_A": [[11.567, 0.0, 0.0], [-5.784, 10.018, 0.0], [0.0, 0.0, 30.085]], "symbols": ["W", "N", "Si", "N", "N", "Si", "N", "W", "N", "Si", "N", "N", "Si", "N", "W", "N", "Si", "N", "N", "Si", "N", "W", "N", "Si", "N", "N", "Si", "N", "W", "N", "Si", "N", "N", "Si", "N", "W", "N", "Si", "N", "N", "Si", "N", "W", "N", "Si", "N", "N", "Si", "N", "W", "N", "Si", "N", "N", "Si", "N", "W", "N", "Si", "N", "N", "Si", "N", "W", "N", "Si", "N", "N", "Si", "N", "W", "N", "Si", "N", "N", "Si", "N", "W", "N", "Si", "N", "N", "Si", "N", "W", "N", "Si", "N", "N", "Si", "N", "W", "N", "Si", "N", "N", "Si", "N", "W", "N", "Si", "N", "N", "Si", "N", "W", "N", "Si", "N", "N", "Si", "N", "Rh", "Rh", "Rh", "Rh", "Rh", "Rh", "Rh", "Rh", "Rh", "Rh", "Rh", "Rh", "Rh", "Rh", "Rh", "Rh", "Rh", "Rh", "Rh", "Rh", "Rh", "Rh", "Rh", "Rh", "Rh", "Rh", "Rh", "Rh", "Rh", "Rh", "Rh", "Rh", "Rh", "Rh", "Rh", "Rh", "Rh", "Rh", "Rh", "Rh", "Rh", "Rh", "Rh", "Rh", "Rh", "Rh", "Rh", "Rh", "Rh", "Rh", "Rh", "Rh", "Rh", "Rh", "Rh", "Rh", "Rh", "Rh", "Rh", "Rh", "Rh", "Rh", "Rh", "Rh", "Rh", "Rh", "Rh", "Rh", "Rh", "Rh", "Rh", "Rh", "Rh", "Rh", "Rh", "Rh"], "positions_A": [[3.881, 6.459, 19.741], [3.881, 8.129, 20.992], [3.88, 8.129, 22.725], [5.326, 7.294, 23.219], [3.881, 8.128, 18.49], [3.88, 8.129, 16.756], [5.329, 7.295, 16.271], [2.434, 8.964, 19.741], [2.434, 10.634, 20.992], [2.434, 10.634, 22.726], [3.88, 9.799, 23.219], [2.433, 10.632, 18.491], [2.434, 10.633, 16.757], [3.88, 9.799, 16.278], [0.988, 11.469, 19.741], [0.988, 13.138, 20.992], [0.988, 13.138, 22.726], [2.434, 12.303, 23.219], [0.988, 13.14, 18.491], [0.988, 13.138, 16.757], [2.434, 12.303, 16.279], [-0.458, 13.973, 19.741], [-0.457, 15.642, 20.992], [-0.457, 15.643, 22.726], [0.989, 14.808, 23.219], [-0.456, 15.643, 18.49], [-0.457, 15.643, 16.756], [0.986, 14.807, 16.263], [6.772, 6.46, 19.741], [6.772, 8.13, 20.992], [6.772, 8.129, 22.726], [8.218, 7.294, 23.219], [6.773, 8.129, 18.491], [6.773, 8.129, 16.757], [8.219, 7.293, 16.275], [5.326, 8.964, 19.74], [5.326, 10.634, 20.992], [5.326, 10.634, 22.725], [6.772, 9.799, 23.219], [5.326, 10.636, 18.49], [5.326, 10.635, 16.755], [6.77, 9.799, 16.275], [3.88, 11.468, 19.741], [3.881, 13.138, 20.992], [3.88, 13.138, 22.726], [5.326, 12.303, 23.219], [3.882, 13.137, 18.491], [3.881, 13.138, 16.757], [5.327, 12.306, 16.263], [2.435, 13.973, 19.741], [2.434, 15.642, 20.992], [2.434, 15.643, 22.725], [3.88, 14.808, 23.219], [2.432, 15.641, 18.49], [2.434, 15.641, 16.755], [3.881, 14.807, 16.278], [9.664, 6.459, 19.74], [9.664, 8.129, 20.992], [9.664, 8.129, 22.726], [11.11, 7.294, 23.219], [9.664, 8.13, 18.491], [9.664, 8.13, 16.757], [11.108, 7.297, 16.27], [8.218, 8.964, 19.742], [8.218, 10.634, 20.992], [8.218, 10.634, 22.726], [9.664, 9.799, 23.219], [8.218, 10.633, 18.491], [8.218, 10.633, 16.757], [9.665, 9.8, 16.275], [6.772, 11.468, 19.741], [6.772, 13.138, 20.992], [6.772, 13.138, 22.726], [8.218, 12.303, 23.219], [6.772, 13.137, 18.49], [6.773, 13.138, 16.755], [8.217, 12.3, 16.27], [5.327, 13.973, 19.741], [5.326, 15.643, 20.991], [5.326, 15.643, 22.725], [6.772, 14.808, 23.219], [5.327, 15.643, 18.49], [5.326, 15.643, 16.756], [6.774, 14.807, 16.275], [12.556, 6.46, 19.741], [12.556, 8.13, 20.992], [12.556, 8.129, 22.726], [14.002, 7.295, 23.219], [12.555, 8.13, 18.49], [12.555, 8.129, 16.755], [14.0, 7.293, 16.275], [11.11, 8.964, 19.741], [11.11, 10.634, 20.992], [11.11, 10.634, 22.725], [12.556, 9.799, 23.219], [11.112, 10.632, 18.49], [11.111, 10.634, 16.755], [12.558, 9.797, 16.263], [9.664, 11.468, 19.74], [9.664, 13.138, 20.991], [9.664, 13.138, 22.725], [11.11, 12.303, 23.219], [9.662, 13.138, 18.49], [9.663, 13.138, 16.756], [11.11, 12.304, 16.277], [8.218, 13.973, 19.741], [8.218, 15.643, 20.992], [8.218, 15.643, 22.726], [9.664, 14.808, 23.219], [8.218, 15.642, 18.492], [8.218, 15.642, 16.759], [9.664, 14.81, 16.275], [-3.348, 8.963, 13.188], [-3.045, 6.335, 13.199], [-0.908, 7.9, 13.208], [1.213, 9.497, 13.224], [-0.611, 5.271, 13.189], [1.53, 6.857, 13.199], [3.653, 8.439, 13.189], [-0.308, 2.629, 13.225], [1.819, 4.223, 13.199], [3.956, 5.791, 13.199], [6.078, 7.382, 13.207], [0.007, -0.003, 13.199], [2.136, 1.59, 13.208], [4.264, 3.162, 13.189], [6.4, 4.745, 13.222], [4.56, 0.523, 13.199], [6.695, 2.11, 13.192], [8.83, 3.691, 13.192], [9.132, 1.052, 13.192], [1.522, 0.176, 11.029], [-3.957, 7.557, 11.029], [-1.826, 9.139, 11.029], [6.088, 0.703, 11.029], [-1.522, 6.503, 11.029], [0.609, 8.084, 11.029], [2.74, 9.666, 11.029], [-1.218, 3.866, 11.029], [0.913, 5.448, 11.029], [3.044, 7.03, 11.029], [5.175, 8.612, 11.029], [10.654, 1.23, 11.029], [1.218, 2.812, 11.029], [3.348, 4.394, 11.029], [5.479, 5.976, 11.029], [3.653, 1.758, 11.029], [5.784, 3.339, 11.029], [7.914, 4.921, 11.029], [8.219, 2.285, 11.029], [0.609, 1.406, 8.876], [-4.87, 8.787, 8.876], [3.044, 0.352, 8.876], [5.175, 1.933, 8.876], [-2.435, 7.733, 8.876], [-0.304, 9.315, 8.876], [7.61, 0.879, 8.876], [-2.131, 5.097, 8.876], [0.0, 6.678, 8.876], [2.131, 8.26, 8.876], [4.262, 9.842, 8.876], [9.741, 2.46, 8.876], [0.304, 4.042, 8.876], [2.435, 5.624, 8.876], [4.566, 7.206, 8.876], [2.74, 2.988, 8.876], [4.87, 4.57, 8.876], [7.001, 6.151, 8.876], [7.306, 3.515, 8.876], [-0.304, 2.636, 6.708], [0.0, 0.0, 6.708], [2.131, 1.582, 6.708], [4.262, 3.164, 6.708], [-3.348, 8.963, 6.708], [4.566, 0.527, 6.708], [6.697, 2.109, 6.708], [-3.044, 6.327, 6.708], [-0.913, 7.909, 6.708], [1.218, 9.49, 6.708], [9.132, 1.054, 6.708], [8.828, 3.691, 6.708], [-0.609, 5.272, 6.708], [1.522, 6.854, 6.708], [3.653, 8.436, 6.708], [1.826, 4.218, 6.708], [3.957, 5.8, 6.708], [6.088, 7.381, 6.708], [6.392, 4.745, 6.708]]}}, {"contact_thickness": "5 planes", "contact_strains": [-0.0091, -0.0091], "area_A2": 115.88, "weight": 0.5, "values": {"electron_barrier_eV": 1.392, "hole_barrier_eV": 1.302, "work_function_of_slab_underside_eV": 5.305, "vacuum_level_change_on_adding_sheet_eV": -1.055, "rigid_work_of_separation_J_per_m2": 0.545, "spacing_between_outer_planes_A": 3.063}, "largest_force_eV_per_A": 0.02, "structure_from_learned_potential": {"cell_A": [[11.567, 0.0, 0.0], [-5.784, 10.018, 0.0], [0.0, 0.0, 32.296]], "symbols": ["W", "N", "Si", "N", "N", "Si", "N", "W", "N", "Si", "N", "N", "Si", "N", "W", "N", "Si", "N", "N", "Si", "N", "W", "N", "Si", "N", "N", "Si", "N", "W", "N", "Si", "N", "N", "Si", "N", "W", "N", "Si", "N", "N", "Si", "N", "W", "N", "Si", "N", "N", "Si", "N", "W", "N", "Si", "N", "N", "Si", "N", "W", "N", "Si", "N", "N", "Si", "N", "W", "N", "Si", "N", "N", "Si", "N", "W", "N", "Si", "N", "N", "Si", "N", "W", "N", "Si", "N", "N", "Si", "N", "W", "N", "Si", "N", "N", "Si", "N", "W", "N", "Si", "N", "N", "Si", "N", "W", "N", "Si", "N", "N", "Si", "N", "W", "N", "Si", "N", "N", "Si", "N", "Rh", "Rh", "Rh", "Rh", "Rh", "Rh", "Rh", "Rh", "Rh", "Rh", "Rh", "Rh", "Rh", "Rh", "Rh", "Rh", "Rh", "Rh", "Rh", "Rh", "Rh", "Rh", "Rh", "Rh", "Rh", "Rh", "Rh", "Rh", "Rh", "Rh", "Rh", "Rh", "Rh", "Rh", "Rh", "Rh", "Rh", "Rh", "Rh", "Rh", "Rh", "Rh", "Rh", "Rh", "Rh", "Rh", "Rh", "Rh", "Rh", "Rh", "Rh", "Rh", "Rh", "Rh", "Rh", "Rh", "Rh", "Rh", "Rh", "Rh", "Rh", "Rh", "Rh", "Rh", "Rh", "Rh", "Rh", "Rh", "Rh", "Rh", "Rh", "Rh", "Rh", "Rh", "Rh", "Rh", "Rh", "Rh", "Rh", "Rh", "Rh", "Rh", "Rh", "Rh", "Rh", "Rh", "Rh", "Rh", "Rh", "Rh", "Rh", "Rh", "Rh", "Rh", "Rh"], "positions_A": [[3.886, 6.462, 21.795], [3.884, 8.133, 23.06], [3.882, 8.13, 24.789], [5.328, 7.295, 25.296], [3.888, 8.126, 20.52], [3.886, 8.129, 18.807], [5.343, 7.301, 18.288], [2.437, 8.965, 21.792], [2.436, 10.636, 23.058], [2.436, 10.634, 24.786], [3.882, 9.8, 25.294], [2.428, 10.629, 20.518], [2.444, 10.635, 18.807], [3.884, 9.797, 18.319], [0.991, 11.473, 21.791], [0.99, 13.142, 23.058], [0.99, 13.139, 24.786], [2.437, 12.304, 25.292], [0.99, 13.153, 20.518], [0.989, 13.134, 18.806], [2.438, 12.305, 18.332], [-0.456, 13.977, 21.791], [-0.455, 15.644, 23.061], [-0.456, 15.643, 24.789], [0.991, 14.808, 25.294], [-0.447, 15.646, 20.512], [-0.458, 15.648, 18.798], [0.98, 14.804, 18.247], [6.775, 6.462, 21.793], [6.773, 8.133, 23.061], [6.774, 8.13, 24.788], [8.22, 7.295, 25.294], [6.776, 8.131, 20.522], [6.783, 8.131, 18.81], [8.228, 7.291, 18.312], [5.33, 8.969, 21.79], [5.327, 10.637, 23.059], [5.328, 10.635, 24.788], [6.774, 9.801, 25.294], [5.329, 10.651, 20.512], [5.327, 10.636, 18.796], [6.769, 9.798, 18.313], [3.882, 11.471, 21.791], [3.883, 13.14, 23.058], [3.882, 13.138, 24.786], [5.328, 12.304, 25.294], [3.895, 13.136, 20.518], [3.882, 13.145, 18.807], [5.333, 12.318, 18.246], [2.438, 13.975, 21.79], [2.437, 15.644, 23.059], [2.436, 15.643, 24.787], [3.882, 14.808, 25.294], [2.425, 15.637, 20.512], [2.439, 15.64, 18.796], [3.887, 14.81, 18.319], [9.665, 6.462, 21.79], [9.666, 8.13, 23.061], [9.666, 8.129, 24.788], [11.112, 7.296, 25.296], [9.667, 8.134, 20.522], [9.664, 8.136, 18.81], [11.103, 7.304, 18.29], [8.221, 8.967, 21.796], [8.222, 10.637, 23.061], [8.22, 10.634, 24.788], [9.667, 9.8, 25.294], [8.22, 10.635, 20.522], [8.219, 10.629, 18.81], [9.67, 9.808, 18.312], [6.775, 11.472, 21.793], [6.773, 13.141, 23.061], [6.774, 13.139, 24.789], [8.22, 12.305, 25.296], [6.772, 13.134, 20.512], [6.782, 13.141, 18.799], [8.22, 12.291, 18.29], [5.331, 13.976, 21.792], [5.327, 15.646, 23.06], [5.328, 15.643, 24.789], [6.774, 14.809, 25.296], [5.333, 15.652, 20.52], [5.332, 15.646, 18.807], [6.784, 14.809, 18.318], [12.558, 6.465, 21.795], [12.558, 8.133, 23.061], [12.558, 8.13, 24.789], [14.004, 7.296, 25.296], [12.554, 8.138, 20.512], [12.558, 8.124, 18.798], [14.002, 7.289, 18.319], [11.114, 8.967, 21.793], [11.113, 10.637, 23.059], [11.112, 10.634, 24.787], [12.558, 9.8, 25.294], [11.126, 10.63, 20.512], [11.116, 10.637, 18.796], [12.57, 9.792, 18.247], [9.669, 11.47, 21.79], [9.666, 13.139, 23.06], [9.666, 13.138, 24.789], [11.113, 12.304, 25.294], [9.66, 13.14, 20.52], [9.665, 13.14, 18.807], [11.111, 12.306, 18.319], [8.219, 13.974, 21.795], [8.22, 15.645, 23.063], [8.22, 15.643, 24.79], [9.667, 14.808, 25.296], [8.221, 15.645, 20.532], [8.222, 15.644, 18.823], [9.663, 14.816, 18.318], [-3.349, 8.964, 15.684], [-3.059, 6.357, 15.72], [-0.896, 7.879, 15.768], [1.195, 9.53, 15.904], [-0.611, 5.263, 15.679], [1.557, 6.875, 15.724], [3.644, 8.444, 15.677], [-0.325, 2.601, 15.904], [1.793, 4.242, 15.724], [3.954, 5.761, 15.724], [6.049, 7.385, 15.772], [0.033, 0.0, 15.721], [2.149, 1.616, 15.767], [4.272, 3.168, 15.678], [6.435, 4.751, 15.906], [4.547, 0.501, 15.722], [6.703, 2.127, 15.688], [8.838, 3.679, 15.686], [9.116, 1.053, 15.688], [1.522, 0.176, 13.559], [-3.957, 7.557, 13.559], [-1.826, 9.139, 13.559], [6.088, 0.703, 13.559], [-1.522, 6.503, 13.559], [0.609, 8.084, 13.559], [2.74, 9.666, 13.559], [-1.218, 3.866, 13.559], [0.913, 5.448, 13.559], [3.044, 7.03, 13.559], [5.175, 8.612, 13.559], [10.654, 1.23, 13.559], [1.218, 2.812, 13.559], [3.348, 4.394, 13.559], [5.479, 5.976, 13.559], [3.653, 1.758, 13.559], [5.784, 3.339, 13.559], [7.914, 4.921, 13.559], [8.219, 2.285, 13.559], [0.609, 1.406, 11.36], [-4.87, 8.787, 11.36], [3.044, 0.352, 11.36], [5.175, 1.933, 11.36], [-2.435, 7.733, 11.36], [-0.304, 9.315, 11.36], [7.61, 0.879, 11.36], [-2.131, 5.097, 11.36], [0.0, 6.678, 11.36], [2.131, 8.26, 11.36], [4.262, 9.842, 11.36], [9.741, 2.46, 11.36], [0.304, 4.042, 11.36], [2.435, 5.624, 11.36], [4.566, 7.206, 11.36], [2.74, 2.988, 11.36], [4.87, 4.57, 11.36], [7.001, 6.151, 11.36], [7.306, 3.515, 11.36], [-0.304, 2.636, 9.164], [0.0, 0.0, 9.164], [2.131, 1.582, 9.164], [4.262, 3.164, 9.164], [-3.348, 8.963, 9.164], [4.566, 0.527, 9.164], [6.697, 2.109, 9.164], [-3.044, 6.327, 9.164], [-0.913, 7.909, 9.164], [1.218, 9.49, 9.164], [9.132, 1.054, 9.164], [8.828, 3.691, 9.164], [-0.609, 5.272, 9.164], [1.522, 6.854, 9.164], [3.653, 8.436, 9.164], [1.826, 4.218, 9.164], [3.957, 5.8, 9.164], [6.088, 7.381, 9.164], [6.392, 4.745, 9.164], [-1.218, 3.866, 7.0], [10.654, 1.23, 7.0], [1.218, 2.812, 7.0], [3.348, 4.394, 7.0], [1.522, 0.176, 7.0], [3.653, 1.758, 7.0], [5.784, 3.339, 7.0], [-3.957, 7.557, 7.0], [-1.826, 9.139, 7.0], [6.088, 0.703, 7.0], [8.219, 2.285, 7.0], [7.914, 4.921, 7.0], [-1.522, 6.503, 7.0], [0.609, 8.084, 7.0], [2.74, 9.666, 7.0], [0.913, 5.448, 7.0], [3.044, 7.03, 7.0], [5.175, 8.612, 7.0], [5.479, 5.976, 7.0]]}, "structure_after_dft": {"cell_A": [[11.567, 0.0, 0.0], [-5.784, 10.018, 0.0], [0.0, 0.0, 32.296]], "symbols": ["W", "N", "Si", "N", "N", "Si", "N", "W", "N", "Si", "N", "N", "Si", "N", "W", "N", "Si", "N", "N", "Si", "N", "W", "N", "Si", "N", "N", "Si", "N", "W", "N", "Si", "N", "N", "Si", "N", "W", "N", "Si", "N", "N", "Si", "N", "W", "N", "Si", "N", "N", "Si", "N", "W", "N", "Si", "N", "N", "Si", "N", "W", "N", "Si", "N", "N", "Si", "N", "W", "N", "Si", "N", "N", "Si", "N", "W", "N", "Si", "N", "N", "Si", "N", "W", "N", "Si", "N", "N", "Si", "N", "W", "N", "Si", "N", "N", "Si", "N", "W", "N", "Si", "N", "N", "Si", "N", "W", "N", "Si", "N", "N", "Si", "N", "W", "N", "Si", "N", "N", "Si", "N", "Rh", "Rh", "Rh", "Rh", "Rh", "Rh", "Rh", "Rh", "Rh", "Rh", "Rh", "Rh", "Rh", "Rh", "Rh", "Rh", "Rh", "Rh", "Rh", "Rh", "Rh", "Rh", "Rh", "Rh", "Rh", "Rh", "Rh", "Rh", "Rh", "Rh", "Rh", "Rh", "Rh", "Rh", "Rh", "Rh", "Rh", "Rh", "Rh", "Rh", "Rh", "Rh", "Rh", "Rh", "Rh", "Rh", "Rh", "Rh", "Rh", "Rh", "Rh", "Rh", "Rh", "Rh", "Rh", "Rh", "Rh", "Rh", "Rh", "Rh", "Rh", "Rh", "Rh", "Rh", "Rh", "Rh", "Rh", "Rh", "Rh", "Rh", "Rh", "Rh", "Rh", "Rh", "Rh", "Rh", "Rh", "Rh", "Rh", "Rh", "Rh", "Rh", "Rh", "Rh", "Rh", "Rh", "Rh", "Rh", "Rh", "Rh", "Rh", "Rh", "Rh", "Rh", "Rh"], "positions_A": [[3.881, 6.458, 21.986], [3.881, 8.128, 23.237], [3.881, 8.128, 24.971], [5.327, 7.293, 25.465], [3.882, 8.126, 20.735], [3.881, 8.127, 19.0], [5.33, 7.293, 18.515], [2.435, 8.962, 21.986], [2.435, 10.632, 23.237], [2.435, 10.632, 24.971], [3.881, 9.797, 25.465], [2.433, 10.631, 20.736], [2.435, 10.632, 19.002], [3.88, 9.797, 18.522], [0.989, 11.467, 21.986], [0.989, 13.137, 23.237], [0.989, 13.137, 24.971], [2.435, 12.302, 25.465], [0.989, 13.138, 20.736], [0.989, 13.137, 19.002], [2.435, 12.302, 18.524], [-0.457, 13.972, 21.986], [-0.457, 15.641, 23.237], [-0.457, 15.641, 24.971], [0.989, 14.806, 25.465], [-0.456, 15.641, 20.734], [-0.457, 15.642, 19.0], [0.986, 14.805, 18.507], [6.773, 6.458, 21.986], [6.773, 8.128, 23.237], [6.773, 8.128, 24.971], [8.219, 7.293, 25.465], [6.773, 8.127, 20.736], [6.774, 8.128, 19.002], [8.22, 7.291, 18.52], [5.327, 8.963, 21.986], [5.327, 10.632, 23.237], [5.327, 10.632, 24.971], [6.773, 9.797, 25.465], [5.327, 10.635, 20.734], [5.326, 10.633, 19.0], [6.771, 9.797, 18.52], [3.881, 11.467, 21.986], [3.881, 13.136, 23.237], [3.881, 13.136, 24.971], [5.327, 12.302, 25.465], [3.883, 13.135, 20.736], [3.881, 13.137, 19.002], [5.328, 12.304, 18.507], [2.435, 13.971, 21.986], [2.435, 15.641, 23.237], [2.435, 15.641, 24.971], [3.881, 14.806, 25.465], [2.433, 15.639, 20.734], [2.434, 15.64, 19.0], [3.881, 14.805, 18.522], [9.664, 6.458, 21.986], [9.665, 8.127, 23.237], [9.665, 8.128, 24.971], [11.111, 7.293, 25.465], [9.664, 8.128, 20.736], [9.664, 8.128, 19.002], [11.108, 7.295, 18.515], [8.219, 8.962, 21.987], [8.219, 10.632, 23.237], [8.219, 10.632, 24.971], [9.665, 9.797, 25.465], [8.218, 10.632, 20.736], [8.218, 10.631, 19.002], [9.666, 9.799, 18.52], [6.773, 11.467, 21.986], [6.773, 13.136, 23.237], [6.773, 13.136, 24.971], [8.219, 12.302, 25.465], [6.772, 13.135, 20.735], [6.774, 13.136, 19.0], [8.218, 12.298, 18.515], [5.327, 13.971, 21.986], [5.327, 15.641, 23.237], [5.327, 15.641, 24.971], [6.773, 14.806, 25.465], [5.328, 15.642, 20.735], [5.327, 15.641, 19.0], [6.775, 14.805, 18.52], [12.556, 6.458, 21.986], [12.557, 8.128, 23.237], [12.557, 8.128, 24.971], [14.003, 7.293, 25.465], [12.556, 8.129, 20.734], [12.556, 8.127, 19.0], [14.0, 7.291, 18.52], [11.111, 8.962, 21.986], [11.111, 10.632, 23.237], [11.111, 10.632, 24.971], [12.557, 9.797, 25.465], [11.113, 10.631, 20.734], [11.112, 10.632, 19.0], [12.559, 9.795, 18.507], [9.665, 11.467, 21.986], [9.665, 13.136, 23.237], [9.665, 13.136, 24.971], [11.111, 12.302, 25.465], [9.663, 13.136, 20.735], [9.664, 13.136, 19.0], [11.111, 12.302, 18.522], [8.218, 13.971, 21.986], [8.219, 15.641, 23.237], [8.219, 15.641, 24.971], [9.665, 14.806, 25.465], [8.219, 15.641, 20.738], [8.219, 15.641, 19.004], [9.664, 14.809, 18.52], [-3.349, 8.963, 15.442], [-3.045, 6.333, 15.452], [-0.91, 7.901, 15.46], [1.214, 9.496, 15.479], [-0.611, 5.271, 15.444], [1.528, 6.856, 15.452], [3.652, 8.438, 15.443], [-0.309, 2.63, 15.48], [1.821, 4.222, 15.452], [3.955, 5.793, 15.452], [6.08, 7.382, 15.462], [0.006, -0.003, 15.452], [2.135, 1.588, 15.46], [4.263, 3.162, 15.444], [6.398, 4.744, 15.475], [4.56, 0.523, 15.452], [6.696, 2.109, 15.445], [8.829, 3.69, 15.445], [9.131, 1.053, 15.445], [1.522, 0.176, 13.288], [-3.957, 7.557, 13.288], [-1.826, 9.139, 13.288], [6.088, 0.703, 13.288], [-1.522, 6.503, 13.288], [0.609, 8.084, 13.288], [2.74, 9.666, 13.288], [-1.218, 3.866, 13.288], [0.913, 5.448, 13.288], [3.044, 7.03, 13.288], [5.175, 8.612, 13.288], [10.654, 1.23, 13.288], [1.218, 2.812, 13.288], [3.348, 4.394, 13.288], [5.479, 5.976, 13.288], [3.653, 1.758, 13.288], [5.784, 3.339, 13.288], [7.914, 4.921, 13.288], [8.219, 2.285, 13.288], [0.609, 1.406, 11.096], [-4.87, 8.787, 11.096], [3.044, 0.352, 11.096], [5.175, 1.933, 11.096], [-2.435, 7.733, 11.096], [-0.304, 9.315, 11.096], [7.61, 0.879, 11.096], [-2.131, 5.097, 11.096], [0.0, 6.678, 11.096], [2.131, 8.26, 11.096], [4.262, 9.842, 11.096], [9.741, 2.46, 11.096], [0.304, 4.042, 11.096], [2.435, 5.624, 11.096], [4.566, 7.206, 11.096], [2.74, 2.988, 11.096], [4.87, 4.57, 11.096], [7.001, 6.151, 11.096], [7.306, 3.515, 11.096], [-0.304, 2.636, 8.898], [0.0, 0.0, 8.898], [2.131, 1.582, 8.898], [4.262, 3.164, 8.898], [-3.348, 8.963, 8.898], [4.566, 0.527, 8.898], [6.697, 2.109, 8.898], [-3.044, 6.327, 8.898], [-0.913, 7.909, 8.898], [1.218, 9.49, 8.898], [9.132, 1.054, 8.898], [8.828, 3.691, 8.898], [-0.609, 5.272, 8.898], [1.522, 6.854, 8.898], [3.653, 8.436, 8.898], [1.826, 4.218, 8.898], [3.957, 5.8, 8.898], [6.088, 7.381, 8.898], [6.392, 4.745, 8.898], [-1.218, 3.866, 6.736], [10.654, 1.23, 6.736], [1.218, 2.812, 6.736], [3.348, 4.394, 6.736], [1.522, 0.176, 6.736], [3.653, 1.758, 6.736], [5.784, 3.339, 6.736], [-3.957, 7.557, 6.736], [-1.826, 9.139, 6.736], [6.088, 0.703, 6.736], [8.219, 2.285, 6.736], [7.914, 4.921, 6.736], [-1.522, 6.503, 6.736], [0.609, 8.084, 6.736], [2.74, 9.666, 6.736], [0.913, 5.448, 6.736], [3.044, 7.03, 6.736], [5.175, 8.612, 6.736], [5.479, 5.976, 6.736]]}}], "run_times": ["starting structure from the learned potential PET-MAD, 2 runs (188 to 207 atoms): 179 to 199 s each on 16 vCPUs (AMD EPYC).", "r²SCAN+rVV10 relaxation in our DFT code, 2 runs (188 to 207 atoms): 1,718 to 4,243 s each on 60 vCPUs (AMD EPYC, Intel Xeon).", "r²SCAN+rVV10 single point in our DFT code, 2 runs (188 to 207 atoms): 554 to 633 s each on 60 vCPUs (AMD EPYC).", "r²SCAN+rVV10 single points on the whole and its two parts in our DFT code, 2 runs (188 to 207 atoms): 273 to 416 s each on 60 vCPUs (AMD EPYC)."]}